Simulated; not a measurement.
{"formula": "BaV2O6", "space_group": "P-31m", "property": "Seebeck coefficient against doping and temperature", "of": {"carriers": "holes"}, "method": {"name": "Boltzmann equation at a constant relaxation time, on HSE06's bands with spin–orbit coupling, as our own script fitted them to its levels and r²SCAN's", "program": "The DFT code and BoltzTraP2 26.3.1", "known_error": "In our only tests with gaps over 1 eV in r²SCAN, on three oxides and TiCoSb, whose gaps reach 2.2 eV, it fell short of all 14 measured coefficients, typically by a third."}, "notes": ["BoltzTraP2 interpolated the bands from 154 k-points that symmetry leaves distinct, and misses further points near the edges by about 1 meV.", "Each mass is that of one parabolic band with as many holes and the same conductivity or Seebeck coefficient.", "The values without an axis are for grains of all orientations side by side.", "While one sign of carrier conducts, the coefficient depends on how the relaxation time changes with energy, and not on its length. The second set of values has scattering in proportion to the density of states, which in doped crystals missed measurements by more, nearly always falling short, and sometimes had the wrong sign.", "Doping only moves the Fermi level in the static crystal's bands, which is crude at 10²¹ per cm³. Phonon drag and polarons are left out, and whether the crystal can be so doped or so heated isn't calculated.", "The remaining notes are on the crystal's structure and ground state.", "The gap in r²SCAN is typically 20 to 30% too narrow, by our tests."], "structure": {"cell": {"a": 5.025, "c": 5.607}, "sites": [["Ba", "1a", 0, 0, 0], ["V", "2d", "1/3", "2/3", 0.5], ["O", "6k", 0.4213, 0, 0.3037]], "relaxed_in": "r²SCAN", "starting_structure": "a calculated one from the Alexandria database"}, "values": {"net_doping_per_cm3": [1e+18, 1e+19, 1e+20, 1e+21], "seebeck_coefficient_microvolt_per_K": {"300 K": [498, 302, 129, 66], "600 K": [609, 412, 227, 118], "900 K": [698, 501, 310, 162]}, "seebeck_coefficient_with_scattering_by_density_of_states_microvolt_per_K": {"300 K": [444, 250, 86, -30], "600 K": [534, 337, 150, 1], "900 K": [597, 400, 206, 40]}, "seebeck_coefficient_by_axis_microvolt_per_K": {"a": {"300 K": [499, 303, 130, 62], "600 K": [608, 411, 226, 111], "900 K": [693, 496, 305, 153]}, "c": {"300 K": [496, 300, 126, 78], "600 K": [610, 414, 231, 137], "900 K": [712, 515, 326, 182]}}, "conductivity_over_relaxation_time_1e18_per_ohm_m_s": {"300 K": [0.026, 0.26, 2.5, 19], "600 K": [0.023, 0.23, 2.2, 17], "900 K": [0.018, 0.18, 1.8, 14]}, "conductivity_over_relaxation_time_by_axis_1e18_per_ohm_m_s": {"a": {"300 K": [0.029, 0.29, 2.7, 21], "600 K": [0.026, 0.26, 2.5, 19], "900 K": [0.02, 0.2, 1.9, 15]}, "c": {"300 K": [0.021, 0.21, 1.9, 15], "600 K": [0.018, 0.18, 1.7, 14], "900 K": [0.015, 0.15, 1.5, 12]}}, "fermi_level_below_the_valence_band_top_eV": {"300 K": [-0.09, -0.02, 0.06, 0.26], "600 K": [-0.23, -0.11, 0.02, 0.22], "900 K": [-0.42, -0.24, -0.05, 0.17]}, "conductivity_mass_in_electron_masses": {"300 K": [1.1, 1.1, 1.1, 1.5], "600 K": [1.2, 1.2, 1.3, 1.6], "900 K": [1.5, 1.5, 1.6, 2.0]}, "seebeck_mass_in_electron_masses": {"300 K": [1.0, 1.0, 1.1, 2.3], "600 K": [1.2, 1.2, 1.3, 2.2], "900 K": [1.6, 1.6, 1.7, 2.3]}, "highest_power_factor_over_relaxation_time_1e10_W_per_m_K2_s": {"300 K": 8.4, "600 K": 24, "900 K": 36}, "doping_at_that_power_factor_per_cm3": {"300 K": 1e+21, "600 K": 1e+21, "900 K": 1e+21}, "seebeck_coefficient_at_that_power_factor_microvolt_per_K": {"300 K": 66, "600 K": 118, "900 K": 162}, "with_a_coefficient_of_at_least_100_microvolt_per_K": {"highest_power_factor_over_relaxation_time_1e10_W_per_m_K2_s": {"300 K": 4.1}, "doping_at_that_power_factor_per_cm3": {"300 K": 1e+20}, "seebeck_coefficient_at_that_power_factor_microvolt_per_K": {"300 K": 127}}, "gap_of_these_bands_eV": 2.85}, "ground_state": {"method": "r²SCAN", "program": "dft", "energy_above_hull_meV_per_atom": 94, "magnetic_order": "none"}, "notes_on_the_results": {"notes": ["The bands are r²SCAN's, corrected by a fit to HSE06's own levels at 44 k-points. Near the edges the fit misses a point that is left out of it by about 5 meV, on average.", "The bands have a gap of 2.85 eV, against a gap of 1.84 eV in r²SCAN with spin–orbit coupling.", "Within 0.3 eV of their top, the valence bands have maxima at Γ (one valley), at a point near k = (0.67, −0.33, 0.14) (2 valleys, 0.26 eV lower) and at a point near k = (0.67, −0.33, 0.13) (2 valleys, 0.28 eV lower). Here k is in the reciprocal axes of the conventional cell. Valleys with a barrier of under 15 meV between them count as one.", "The highest power factor is sought among the dopings of 10¹⁷ to 10²¹ per cm³ that give the coefficient the carriers' own sign, and leave the Fermi level within 0.5 eV of the gap. At 300, 600 and 900 K it is still rising at one of those limits. At 300 K its coefficient is under 100 μV/K in size, so the carriers' own conduction of heat would leave a poor thermoelectric.", "The remaining notes are on the crystal's structure and ground state.", "The crystal lies 94 meV per atom above another structure of this formula, one from the Materials Project in space group C222."]}, "run_times": {"this_property": ["r²SCAN+SOC single point with band energies, 2 runs (9 atoms, 81 k-points): 14 s (bands at 55 k-points) and 19 s (bands at 130 k-points) on 16 vCPUs (Intel Xeon).", "r²SCAN+SOC single point with band energies, 2 runs (9 atoms, 81 k-points): 18 s (bands at 9 k-points) and 24 s (bands at 13 k-points) on 4 vCPUs (Intel Xeon).", "Gaussian-process model of a hybrid's correction to the bands, 3 runs: 1 s each on 4 vCPUs (AMD EPYC), summing to 3 s.", "HSE06+SOC single point with band energies, 2 runs (9 atoms, 4×4×4 k-mesh, light settings): 81 s (bands at 13 k-points) and 3.0 min (bands at 18 k-points) on 16 vCPUs (Intel Xeon).", "BoltzTraP2, band interpolation and Boltzmann transport (9 atoms, 11 bands, 154 irreducible k-points): 8 s on 4 vCPUs (AMD EPYC).", "BoltzTraP2, band interpolation and search for valleys (9 atoms, 11 bands, 154 irreducible k-points): 3 s on 4 vCPUs (AMD EPYC).", "Together these used 83 vCPU-minutes."]}}